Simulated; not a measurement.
{"formula": "C5H5AgClN3O3", "space_group": "P2_12_12", "property": "point defect", "of": {"defect": "O vacancy", "site": ["O", "4c", 0.1245, 0.9058, 0.3423]}, "method": {"name": "DD-RSH-CAM supercell at one k-point, with the atoms held where r²SCAN+rVV10 left them after a search in PBEsol, and corrected for its size", "program": "VASP 6.6.1, with our DFT code for the band gap and the permittivities, and pydefect 0.10.1 for the correction", "known_error": "Seven anion vacancies' levels were 0.2 eV from measured ones on average."}, "notes": ["In our tests on nine oxides of Zn, Cd or main-group metals, DD-RSH-CAM's gap was always wider than the measured one, by 0.7 eV on average. So this gap may be too wide, and levels may lie nearer one edge or both than is given.", "The remaining notes are on the crystal's structure and ground state.", "r²SCAN+rVV10 puts Cu's and Ag's filled d levels too high, so such a compound's gap is typically 0.6 to 1.1 eV too narrow, and can close."], "caution": "Some of these results are doubtful; see the notes after them.", "structure": {"cell": {"a": 7.677, "b": 13.062, "c": 8.171}, "sites": [["Ag", "4c", 0.1007, 0.2337, 0.2965], ["C", "4c", 0.085, 0.6528, 0.009], ["C", "4c", 0.1618, 0.5817, 0.2548], ["C", "4c", 0.1869, 0.5847, 0.9178], ["C", "4c", 0.2238, 0.0101, 0.9927], ["C", "4c", 0.2357, 0.0094, 0.8235], ["O", "4c", 0.1268, 0.3969, 0.5315], ["O", "4c", 0.1245, 0.9058, 0.3423], ["O", "4c", 0.1791, 0.7773, 0.5021], ["N", "4c", 0.0718, 0.6521, 0.1702], ["N", "4c", 0.2061, 0.5954, 0.7494], ["N", "4c", 0.2272, 0.86, 0.4376], ["H", "4c", 0.0949, 0.6162, 0.6902], ["H", "4c", 0.1461, 0.5834, 0.3861], ["H", "4c", 0.1465, 0.9537, 0.0575], ["H", "4c", 0.1678, 0.9517, 0.7526], ["H", "4c", 0.2599, 0.5314, 0.698], ["Cl", "4c", 0.0298, 0.2536, 0.9042]], "relaxed_in": "r²SCAN+rVV10", "starting_structure": "a measured one from the Crystallography Open Database"}, "values": {"host_band_gap_eV": 5.55, "stable_charges": [0], "further_charges_may_be_stable": true, "transition_levels": []}, "ground_state": {"method": "r²SCAN+rVV10", "program": "our DFT code", "energy_above_hull_meV_per_atom": 459, "magnetic_order": "none"}, "notes_on_the_results": {"notes": ["Charges from +4 to 0 were calculated, in a supercell of 144 atoms whose images lie 11.2 Å apart. There, at one mean-value k-point, away from Γ, VASP relaxed seven defect structures with PBEsol, and then, with r²SCAN+rVV10, the best at each charge that the defect held. A relaxation stops, often at its first step in the second functional, once it is predicted to gain under 4 meV more in the first or 8 meV in the second, and that gain is counted. One that runs out of steps may have up to 50 meV left. The size correction (after Kumagai and Oba) uses a static permittivity taken as 4.1 to 4.6 by axis. In our DFT code's perturbation theory with r²SCAN a polar vibration is too near zero in frequency to fix the permittivity, and that vibration is taken as real and very soft. Of two sites it is on the one that is lowest at a charge of +2, by 0.01 eV in PBEsol. Its other charges were started only there, and on another site its levels may differ.", "VASP then ran DD-RSH-CAM on two of the defect's structures and on the perfect cell, with the atoms held. Those are the states that were stable in r²SCAN or might become so, and the hybrid hasn't tested any other charge. The valence-band top is the perfect cell's highest level, moved by r²SCAN's step from its k-point to the true top, and the gap of 5.5 eV is DD-RSH-CAM's by our DFT code. DD-RSH-CAM's share of exact exchange falls from 100% at short range to 35% at long range, which is the inverse of the crystal's electronic permittivity, and is half way between at 0.4 Å.", "The defect is neutral at every Fermi level, with no level found in the gap. No positive state was found to be stable in the gap. No negative state was found to be stable in the gap.", "Counting from the valence-band top, the study from r²SCAN+rVV10's energies, in HSE06's gap of 3.7 eV, has no level in the gap.", "At a charge of 0, its nearest N (at first 1.26 Å away) moves about 0.25 Å inwards.", "In DD-RSH-CAM some of the charge is in a band at a charge of +1, so that state is left out.", "At a charge of 0, DD-RSH-CAM leaves a force of 3.0 eV/Å, net of any in the perfect cell, on an atom, so that state might gain up to some tenths of an eV by relaxing.", "It didn't settle on every site, so a lower one may have been missed. No run was made at a negative charge, since the search stops where PBEsol shows no level of the defect's own for more electrons, so such a state isn't ruled out.", "These further numbers aren't settled. A state at a charge of +1 isn't counted, since some of the charge is in a band. If it is counted, then by DD-RSH-CAM's own states, at +1 and 0, (+1/0) lies 0.37 eV above the valence-band top. The energy of so spread a hole depends on the cell. At its one k-point, the perfect crystal's highest filled level lies 0.00 eV below the valence-band top, and the hole gains up to 0.52 eV by exchange with itself.", "The remaining notes are on the crystal's structure and ground state.", "Its volume ends 5% smaller than in the measured structure from which it began. The calculation leaves out thermal and zero-point expansion."]}, "run_times": {"this_property": ["Our DFT code, r²SCAN DFPT permittivity and Born charges with their ground state (72 atoms, 18 k-points, further k-points of its own for the field's response): 70 s on 16 vCPUs (Intel Xeon).", "Our DFT code, RPA@r²SCAN dielectric matrix at one q-point with its ground state (72 atoms, 1 k-point, 3,418 empty bands, 100 eV screening cutoff): 5.3 min on 16 vCPUs (Intel Xeon).", "Our DFT code, DD-RSH-CAM single point (72 atoms, 8 k-points): 4.8 min on 32 vCPUs (Intel Xeon).", "Our DFT code, DD-RSH-CAM's screened stand-in single point with band energies (72 atoms, 8 k-points, bands at 2 k-points): 6.4 min on 32 vCPUs (Intel Xeon).", "Our DFT code, r²SCAN single point, 2 runs (72 atoms): 15 s (18 k-points) and 33 s (75 k-points) on 16 vCPUs (AMD EPYC).", "Our DFT code, r²SCAN single point with band energies, 4 runs (72 atoms): from 19 s (18 k-points, bands at 7 k-points) to 28 s (18 k-points, bands at 20 k-points) on 16 vCPUs (AMD EPYC), summing to 1.7 min.", "Our DFT code, HSE06 single point with band energies (72 atoms, 8 k-points, bands at 3 k-points): 4.2 min on 32 vCPUs (AMD EPYC).", "Our DFT code, r²SCAN DFPT Γ-point phonons, permittivity and Born charges with their ground state (72 atoms, 18 k-points, further k-points of its own for the field's response): 9.2 min on 16 vCPUs (AMD EPYC).", "pydefect, finite-size charge corrections, 8 runs: 2 to 4 s each on 4 vCPUs, summing to 23 s.", "Its runs, timed or not, include those on the perfect crystal, and the semilocal search for the defect's structures."]}}